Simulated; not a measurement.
{"formula": "Na2Ti6O13", "space_group": "C2/m", "property": "the gap in a hybrid whose share of exact exchange follows the crystal's screening", "method": {"name": "a dielectric-dependent hybrid, starting from the crystal as relaxed in r²SCAN", "program": "dft", "run_in": "DD-r²SCANH", "in_general": "DD-r²SCANH is r²SCAN with a share 1/ε∞ of exact exchange at every range. Elements beyond Ni bring spin–orbit coupling, except beside some lanthanides. Zero-point motion, narrowing wide gaps by up to 1 eV, is omitted. Allowing for both, over 39 solids (Riemelmoser et al., 2026, Nat. Commun. 17, 8323) its mean error was 0.1 eV for gaps under 4.5 eV and 0.4 above. HSE06 rivals it only below 2 eV. The DFT code gives the permittivity and the levels, and our own scripts find the band edges among them.", "caveats": ["This hybrid has no fitted number, but its authors chose r²SCAN as its base by agreement with measured band gaps, and this crystal may have been among those compared."]}, "notes": ["The DFT code calculated the crystal as relaxed in r²SCAN, with no atom moved, in the dielectric-dependent hybrid DD-r²SCANH, which here is r²SCAN with 20.9% exact exchange at every range."], "values": {"band_gap_by_DD-r²SCANH_in_eV": 5.33, "excess_of_the_least_direct_gap_over_the_band_gap_by_DD-r²SCANH_in_eV": 0, "electronic_permittivity_by_r²SCAN": 4.79}, "structure": {"cell": {"a": 15.103, "b": 3.727, "c": 9.204, "beta": 98.97}, "sites": [["Na", "4i", 0.4618, 0, 0.2667], ["Ti", "4i", 0.1148, 0, 0.0956], ["Ti", "4i", 0.1655, 0, 0.4356], ["Ti", "4i", 0.227, 0, 0.7696], ["O", "2a", 0, 0, 0], ["O", "4i", 0.0699, 0, 0.2917], ["O", "4i", 0.1262, 0, 0.6141], ["O", "4i", 0.1625, 0, 0.9127], ["O", "4i", 0.2407, 0, 0.2464], ["O", "4i", 0.2974, 0, 0.571], ["O", "4i", 0.3557, 0, 0.8819]], "relaxed_in": "r²SCAN", "starting_structure": "a measured one from the Crystallography Open Database"}, "notes_on_the_results": {"notes": ["That share is the inverse of the electronic permittivity, which by perturbation theory in r²SCAN is 4.79, the mean of the principal values 4.18, 4.87 and 5.32.", "Band gap in DD-r²SCANH, without spin–orbit coupling: 5.33 eV, direct, at a point near k = (1, 0.33, 0). Here k is in the reciprocal axes of the conventional cell."]}, "run_times": {"this_calculation": ["r²SCAN DFPT permittivity and Born charges with their ground state (21 atoms, 48 k-points, further k-points of its own for the field's response): 21 s on 16 vCPUs (AMD EPYC).", "r²SCAN-based global hybrid single point with band energies (21 atoms, 25 k-points, bands at 11 k-points): 1.8 min on 16 vCPUs (AMD EPYC).", "Together these used 35 vCPU-minutes."]}}